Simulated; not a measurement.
{"formula": "Cs2RbNbBr8", "space_group": "P2/m", "property": "band gap", "method": {"name": "HSE06, without phonons or spin–orbit coupling, but for the values that name the coupling", "program": "dft", "known_error": "We have no test on such crystals, and in our tests on other compounds of early transition metals HSE06 was usually wider than the measured gap, mostly an edge of absorption, by 0.4 to 1.0 eV."}, "notes": ["Coordinates of k are in the reciprocal axes of the conventional cell."], "values": {"band_gap_eV": 1.12, "gap_type": "indirect", "valence_top_at": "zone-boundary point k = (0, 0.5, 0)", "conduction_bottom_at": "zone-boundary point k = (0.5, 0.5, 0)", "least_direct_gap_eV": 1.16, "least_direct_gap_at": "Γ", "band_gap_with_spin_orbit_eV": 1.07}, "structure": {"cell": {"a": 6.072, "b": 10.407, "c": 8.104, "beta": 108.66}, "sites": [["Cs", "2i", 0, 0.2378, 0], ["Rb", "1g", 0.5, 0, 0.5], ["Nb", "1h", 0.5, 0.5, 0.5], ["Br", "2m", 0.1144, 0, 0.7512], ["Br", "2n", 0.086, 0.5, 0.3054], ["Br", "4o", 0.4096, 0.3251, 0.6878]], "relaxed_in": "r²SCAN+rVV10", "starting_structure": "a calculated one from the Alexandria database"}, "ground_state": {"method": "r²SCAN+rVV10", "program": "dft", "energy_above_hull_meV_per_atom": 117, "band_gap_eV": 0.49, "magnetic_order": "none"}, "notes_on_the_results": {"notes": ["The gap with spin–orbit coupling is HSE06's, less the 0.05 eV that the coupling takes from the gap in r²SCAN on this structure."]}, "run_times": {"this_property": ["HSE06 single point with band energies (12 atoms, 40 k-points, bands at 5 k-points): 24 s on 32 vCPUs (Intel Xeon).", "r²SCAN single point, 2 runs (12 atoms): 11 s (20 k-points) and 27 s (90 k-points) on 4 vCPUs (Intel Xeon).", "r²SCAN single point with band energies, 2 runs (12 atoms, 48 k-points): 10 s (bands at 25 k-points) and 19 s (bands at 109 k-points) on 16 vCPUs (Intel Xeon).", "r²SCAN+SOC single point with band energies (12 atoms, 40 k-points, with a search for the band edges over many further k-points): 39 s on 16 vCPUs (Intel Xeon).", "Together these used 33 vCPU-minutes.", "Of these, the runs added for a study of the band edges with spin–orbit coupling (methods run: r²SCAN, r²SCAN+SOC) used 21 vCPU-minutes.", "A calculation may also rest on runs that weren't added for it."]}}